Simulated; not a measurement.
{"formula": "Pd2Cu2Au3", "space_group": "C2/m", "property": "orbital make-up of the electronic states", "method": {"name": "r²SCAN, with Löwdin's projections of the states", "program": "our DFT code", "known_error": "In our tests on 61 crystals, our DFT code and VASP agreed within 0.05 eV on a centre and 1 point on a share nine times in ten, but another choice of orbitals often changes a share by 10 to 60% of itself, and typically moves a centre by 0.1 eV, or by 0.3 for an early metal's d and 0.7 for a metal's p."}, "notes": ["Our DFT code projects the states on free atoms' orbitals, made orthogonal by Löwdin's method, and our own script averages over energy, so counts and shares are approximate.", "A shell's centre is the mean energy of the middle 80% of its filled states, over all its element's atoms, and its marks are the means around their 10% and 90% points. Its count includes its share of the bonds, so a formally empty shell has one too.", "Energies are from the Fermi level, and states are counted down to −12 eV. A shell may have gaps between its marks, so its centre is a mean and needn't be a level. Weight in a distant band can pull a mark far out, and the centre too.", "Densities of states are of both spins, and are converged to about 5%, except beside narrow peaks and in dips. Those at the Fermi level are averaged over about 0.1 eV, so beside a steep edge they take in its tail.", "These states are calculated without spin–orbit coupling, which would split Au 5d."], "caution": "Some of these results are doubtful; see the notes after them.", "values": {"filled_shells": {"Pd 4d": {"electrons_per_atom": 9.5, "centre_eV": -2.47, "lower_mark_eV": -5.2, "upper_mark_eV": -1.0}, "Cu 3d": {"electrons_per_atom": 9.8, "centre_eV": -2.26, "lower_mark_eV": -3.8, "upper_mark_eV": -1.2}, "Au 5d": {"electrons_per_atom": 9.7, "centre_eV": -4.48, "lower_mark_eV": -6.2, "upper_mark_eV": -1.8}}, "states_at_the_fermi_level_per_eV_per_atom": 0.29, "mean_states_per_eV_per_atom_in_ranges_from_the_fermi_level": {"−1.5 to 0 eV": 1.17, "−0.3 to 0 eV": 0.25, "0 to 0.3 eV": 0.31, "0 to 1.5 eV": 0.29}, "shares_at_the_fermi_level_percent": {"Pd 4d": 28, "Au 5d": 13, "Cu 3d": 10, "the rest": 49}, "states_at_the_fermi_level_per_eV_per_atom_of_its_element": {"Pd 4d": 0.29, "Cu 3d": 0.098, "Au 5d": 0.086}}, "structure": {"cell": {"a": 8.701, "b": 3.933, "c": 6.271, "beta": 99.06}, "sites": [["Pd", "4i", 0.4216, 0, 0.2702], ["Cu", "4i", 0.2855, 0, 0.8605], ["Au", "2a", 0, 0, 0], ["Au", "4i", 0.1427, 0, 0.4287]], "relaxed_in": "r²SCAN", "starting_structure": "a calculated one from the Alexandria database"}, "ground_state": {"method": "r²SCAN", "program": "our DFT code", "energy_above_hull_meV_per_atom": 23, "magnetic_order": "none"}, "notes_on_the_results": {"notes": ["Within 1.5 eV of the Fermi level the density of states, per eV and atom and averaged over about 0.1 eV, is highest (2.42) at −1.10 eV. Within 1.5 eV of the Fermi level it is lowest (0.23) at −0.35 eV.", "The rest of the states lies in shells that aren't named, such as most elements' outer s, or in no orbital, as between the atoms. At the Fermi level it is so large that the named shells are a poor description. Most metals' empty p shells aren't projected on, so their neighbours' counts and shares take in part of that weight."]}, "run_times": {"this_property": ["Our DFT code, r²SCAN single point with density of states (7 atoms, 600 k-points, 3,564-point k-mesh for the density of states): 36 s on 16 vCPUs (AMD EPYC)."]}}